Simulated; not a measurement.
{"formula": "CsAgSnBr6", "space_group": "P312", "property": "effective masses", "method": {"name": "r²SCAN+rVV10 without spin–orbit coupling or phonons, as the bare bands' conductivity masses, averaged over each edge's carriers at 300 K", "program": "The DFT code and BoltzTraP2 26.3.1", "known_error": "We have no test on bands as narrow as its holes', whose masses depend strongly on the functional, and whose real carriers often hop as small polarons, while in our tests the electrons' masses of 12 semiconductors were 8% off HSE06's."}, "notes": ["A carrier's mass is the harmonic mean over directions.", "The distance to the next band is the least at one k-point, among the states within 0.1 eV of the edge.", "A density-of-states mass gives the effective density of states at 300 K, and can lie under the conductivity mass where a band isn't parabolic.", "Spin–orbit coupling on its heavy atoms can change the masses markedly.", "Coordinates of k are in the reciprocal axes of the conventional cell.", "The remaining notes are on the crystal's structure and ground state.", "r²SCAN+rVV10 puts Cu's and Ag's filled d levels too high, so such a compound's gap is typically 1 to 2 eV too narrow, and can close."], "structure": {"cell": {"a": 7.066, "c": 8.021}, "sites": [["Cs", "1a", 0, 0, 0], ["Ag", "1d", "1/3", "2/3", 0.5], ["Sn", "1f", "2/3", "1/3", 0.5], ["Br", "6l", 0.3722, 0.0236, 0.6905]], "relaxed_in": "r²SCAN+rVV10", "starting_structure": "a calculated one from the Alexandria database"}, "values": {"electron_mass_mₑ": 1.5, "electron_masses_by_direction_mₑ": {"in the ab plane": 1.8, "along c": 1.1}, "electron_density_of_states_mass_mₑ": 1.2, "effective_density_of_conduction_states_at_300_K_per_cm3": 3.5e+19, "conduction_bottom_at": "Γ", "distance_to_the_next_conduction_band_eV": 2.78, "hole_mass_mₑ": 10, "hole_masses_by_direction_mₑ": {"in the ab plane": 7.5, "along c": 35}, "hole_density_of_states_mass_mₑ": 14, "effective_density_of_valence_states_at_300_K_per_cm3": 1.3e+21, "valence_top_at": "near k = (0.33, 0.33, 0.27)", "distance_to_the_next_valence_band_eV": 0.0}, "ground_state": {"method": "r²SCAN+rVV10", "program": "dft", "energy_above_hull_meV_per_atom": 84, "magnetic_order": "none"}, "run_times": {"this_property": ["r²SCAN+rVV10 single point with band energies, 3 runs (9 atoms, 48 k-points): from 17 s (bands at 1 k-point) to 29 s (bands at 41 k-points) on 4 vCPUs (Intel Xeon), summing to 68 s.", "r²SCAN+rVV10 single point with band energies, 3 runs (9 atoms, 48 k-points): from 13 s (bands at 147 k-points) to 35 s (bands at 320 k-points) on 16 vCPUs (Intel Xeon), summing to 80 s.", "BoltzTraP2, band interpolation and Boltzmann transport (9 atoms, 3 bands, 191 irreducible k-points): 2 s on 4 vCPUs (AMD EPYC).", "Together these used 26 vCPU-minutes."]}}